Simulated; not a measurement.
{"formula": "Cu(SO4)2", "space_group": "C2/m", "property": "Bader charges", "method": {"name": "r²SCAN+rVV10, with Bader's analysis of the density", "program": "our DFT code", "known_error": "In our tests on over 100 crystals, our DFT code's and VASP's mean charges of an element differed by 0.01 e in the median, and by about 0.3 e at most, in perchlorates, where our DFT code's match a calculation with all the electrons."}, "notes": ["Sites are numbered by element in the order of the structure's list, and are given only where an element's atoms differ by 0.05 e or more.", "A Bader charge is not an oxidation state: in a salt it's usually smaller, and in an alloy it also counts how the atoms share the space.", "Our own script averages the atoms' charges, and gives any maximum of the density on a bond between two like atoms of a non-metal or metalloid to those atoms.", "The remaining notes are on the crystal's structure and ground state.", "Without a U, the gap in r²SCAN+rVV10 of a compound with moments on an open d shell can be several times too narrow.", "r²SCAN+rVV10 can choose the wrong magnetic order, or give one to a crystal that really has none."], "caution": "The crystal's structure or ground state is in some doubt; see the notes after the results.", "structure": {"cell": {"a": 8.989, "b": 6.781, "c": 4.572, "beta": 83.58}, "sites": [["Cu", "2a", 0, 0, 0], ["S", "4i", 0.2032, 0, 0.3376], ["O", "4i", 0.18, 0, 0.6614], ["O", "4i", 0.3598, 0, 0.2407], ["O", "8j", 0.1161, 0.1678, 0.212]], "relaxed_in": "r²SCAN+rVV10", "starting_structure": "a calculated one from the Alexandria database"}, "values": {"mean_charges_e": {"Cu": 1.49, "S": 4.0, "O": -1.19}, "charges_of_unlike_sites_e": {"O1": -1.25, "O2": -1.22, "O3": -1.13}, "mean_basin_volumes_Å3": {"Cu": 7.8, "S": 3.7, "O": 15.3}}, "ground_state": {"method": "r²SCAN+rVV10", "program": "our DFT code", "energy_above_hull_meV_per_atom": 146, "magnetic_order": "antiferromagnetic", "kind_of_order_is_decided_in_this_method": false}, "notes_on_the_results": {"notes": ["The remaining notes are on the crystal's structure and ground state.", "The crystal's relaxation moved far from the starting structure.", "The magnetic order is undecided, since the lowest states are too close to rank with confidence.", "The gap depends on the order: in r²SCAN+rVV10 and on the same k-points, another state, with a net moment of 1.0 μB per formula unit, has a gap that is 0.07 eV narrower."]}, "run_times": {"this_property": ["Our DFT code, r²SCAN+rVV10 single point with Bader charges (22 atoms, 144 k-points, spin-polarised): 41 s on 16 vCPUs (AMD EPYC)."]}}